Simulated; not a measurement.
{"formula": "CsAs4O6I", "space_group": "P6/mmm", "property": "phonon spectrum", "method": {"name": "harmonic phonons by finite displacements in r²SCAN+rVV10", "program": "The DFT code for the forces and phonopy 4.13 for the interpolation, with our own scripts for the force constants and sums", "known_error": "In our tests of r²SCAN on insulators without moments, the highest optical frequency at Γ, without any longitudinal shift, was typically 1.3% from the measured one (91 crystals) and the entropy at 298 K 1.2% (62), with nine in ten within about 6 and 4%, but one soft polar mode was 30% too low."}, "notes": ["The force constants are from frozen waves at 4 distinct wavevectors, on a superlattice that is at least 10 Å across.", "The LO–TO splitting is from Born charges and ε∞ found by perturbation theory with r²SCAN.", "The sums over the modes are given whether or not the crystal survives to each temperature, and leave out anharmonicity and thermal expansion.", "An instability between the calculated wavevectors could be missed, as could a weak one to a uniform strain.", "The Debye temperature is that of a Debye spectrum with the same mean frequency, and can lie far from the usual one, which rests on the sound waves.", "The dispersion's lines are in the reciprocal axes of the conventional cell, and run from Γ up to the wave that doubles the primitive cell. A point with * is interpolated, which is least sure for the lowest branches, and can make a real mode imaginary. At ζ = 0 the longitudinal modes have their shift for that direction.", "The values leave out spin–orbit coupling.", "The remaining notes are on the crystal's structure and ground state.", "The gap in r²SCAN+rVV10 is typically 20 to 30% too narrow, by our tests."], "caution": "Some of these results are doubtful; see the notes after them.", "values": {"has_imaginary_modes": false, "highest_frequency_cm-1": 780, "optical_frequencies_at_gamma_cm-1": [54, 54, 58, 64, 64, 75, 85, 85, 101, 136, 138, 181, 181, 181, 181, 223, 231, 303, 303, 306, 306, 524, 524, 530, 530, 545, 545, 546, 546, 633, 676, 774, 780], "frequencies_at_zone_boundary_cm-1": {"A": [30, 30, 33, 33, 39, 46, 73, 73, 83, 83, 87, 103, 137, 137, 180, 180, 182, 182, 225, 229, 304, 304, 304, 304, 525, 525, 529, 529, 545, 545, 546, 546, 675, 676, 775, 780], "L": [50, 53, 60, 62, 64, 67, 72, 73, 86, 91, 113, 119, 182, 182, 193, 194, 206, 212, 227, 229, 256, 257, 316, 318, 530, 533, 549, 550, 568, 576, 600, 602, 696, 701, 747, 761], "M": [51, 54, 59, 63, 65, 68, 72, 73, 78, 96, 113, 119, 181, 182, 193, 193, 206, 212, 228, 229, 255, 257, 309, 324, 531, 533, 549, 550, 563, 581, 598, 605, 696, 701, 742, 766]}, "dispersion_cm-1": {"(ζ, 0, 0)": {"ζ = 0": [0, 0, 0, 54, 54, 58, 64, 68, 75, 85, 89, 101, 136, 138, 181, 181, 181, 181, 223, 231, 303, 306, 306, 331, 524, 524, 530, 530, 545, 545, 545, 633, 676, 682, 774, 780], "ζ = 1/4*": [35, 42, 51, 55, 62, 63, 69, 84, 88, 88, 126, 135, 151, 155, 169, 170, 185, 187, 227, 232, 288, 290, 310, 326, 526, 531, 540, 547, 548, 549, 617, 626, 641, 695, 766, 774], "ζ = 1/2": [51, 54, 59, 63, 65, 68, 72, 73, 78, 96, 113, 119, 181, 182, 193, 193, 206, 212, 228, 229, 255, 257, 309, 324, 531, 533, 549, 550, 563, 581, 598, 605, 696, 701, 742, 766]}, "(ζ, ζ, 0)": {"ζ = 0": [0, 0, 0, 54, 54, 58, 64, 68, 75, 85, 89, 101, 136, 138, 181, 181, 181, 181, 223, 231, 303, 306, 306, 331, 524, 524, 530, 530, 545, 545, 545, 633, 676, 682, 774, 780], "ζ = 1/3*": [51, 54, 54, 66, 68, 68, 85, 85, 97, 97, 143, 144, 171, 171, 171, 171, 194, 201, 261, 261, 263, 263, 289, 299, 534, 545, 545, 556, 580, 580, 589, 589, 720, 720, 735, 735], "ζ = 1/2": [51, 54, 59, 63, 65, 68, 72, 73, 78, 96, 113, 119, 181, 182, 193, 193, 206, 212, 228, 229, 255, 257, 309, 324, 531, 533, 549, 550, 563, 581, 598, 605, 696, 701, 742, 766]}, "(0, 0, ζ)": {"ζ = 0": [0, 0, 0, 54, 54, 64, 64, 74, 75, 85, 85, 103, 136, 138, 181, 181, 181, 181, 223, 231, 303, 303, 306, 306, 524, 524, 530, 530, 545, 545, 545, 545, 675, 676, 774, 780], "ζ = 1/4*": [16, 16, 22, 46, 46, 61, 69, 69, 84, 84, 84, 103, 137, 138, 180, 180, 182, 182, 224, 230, 303, 303, 305, 305, 524, 524, 530, 530, 545, 545, 546, 546, 675, 676, 775, 780], "ζ = 1/2": [30, 30, 33, 33, 39, 46, 73, 73, 83, 83, 87, 103, 137, 137, 180, 180, 182, 182, 225, 229, 304, 304, 304, 304, 525, 525, 529, 529, 545, 545, 546, 546, 675, 676, 775, 780]}}, "density_of_states": {"bin_width_cm-1": 40, "percent_of_modes": [1, 18, 11, 6, 11, 8, 4, 7, 1, 0, 0, 0, 0, 14, 4, 4, 2, 4, 3, 3]}, "mean_frequency_cm-1": 306, "mean_frequency_by_element_cm-1": {"Cs": 64, "As": 224, "O": 442, "I": 64}, "debye_temperature_of_the_mean_frequency_K": 587, "widest_gap_cm-1": 193, "branch_groups": [{"branches": 24, "range_cm-1": [0, 331], "kinetic_energy_percent": {"As": 42, "O": 33, "Cs": 12, "I": 12}}, {"branches": 12, "range_cm-1": [524, 780], "kinetic_energy_percent": {"O": 83, "As": 17}}], "zero_point_energy_meV_per_atom": 56.9, "vibrational_free_energy_meV_per_atom": {"50 K": 56, "100 K": 52, "200 K": 37, "298 K": 13, "600 K": -99, "1000 K": -303}, "vibrational_entropy_J_per_K_mol_atoms": {"50 K": 4.0, "100 K": 10.2, "200 K": 19.9, "298 K": 27.3, "600 K": 42.6, "1000 K": 54.8}, "isochoric_heat_capacity_J_per_K_mol_atoms": {"50 K": 6.4, "100 K": 11.4, "200 K": 16.8, "298 K": 19.9, "600 K": 23.3, "1000 K": 24.3}, "isochoric_specific_heat_at_298_K_J_per_g_K": 0.365, "mean_on_site_force_constant_N_per_m": {"Cs": 35, "As": 357, "O": 228, "I": 34}, "rms_displacement_along_one_axis_at_298_K_Å": {"Cs": 0.131, "As": 0.097, "O": 0.112, "I": 0.132}, "rms_displacement_along_one_axis_at_0_K_Å": {"Cs": 0.046, "As": 0.041, "O": 0.061, "I": 0.047}, "rms_displacement_by_axis_at_298_K_Å": {"Cs": {"c": 0.136, "perpendicular to c": 0.129}, "As": {"c": 0.118, "perpendicular to c": 0.084}, "O": {"c": 0.133, "perpendicular to c": 0.1}, "I": {"c": 0.151, "perpendicular to c": 0.121}}}, "structure": {"cell": {"a": 5.3, "c": 9.621}, "sites": [["Cs", "1a", 0, 0, 0], ["As", "4h", "1/3", "2/3", 0.2981], ["O", "6i", 0.5, 0, 0.1973], ["I", "1b", 0, 0, 0.5]], "relaxed_in": "r²SCAN+rVV10", "starting_structure": "a calculated one, made by putting other elements into a structure from the Materials Project or the Crystallography Open Database and relaxing it with the learned potential PET-OMat"}, "ground_state": {"method": "r²SCAN+rVV10", "program": "dft", "energy_above_hull_meV_per_atom": 0, "magnetic_order": "none"}, "notes_on_the_results": {"notes": ["The optical frequencies at Γ are without the shift of the longitudinal modes, which takes none above the highest.", "The zone's boundary is listed only where a wave doubles the cell. The softest mode there has 52% of its kinetic energy on As, 32% on I and 16% on O, and moves the atoms mostly perpendicular to c. I moves furthest.", "The displacements are rough, since they rest on long waves that slide layers, chains or molecules past one another."]}, "run_times": {"this_property": ["r²SCAN+rVV10 single point (12 atoms, 144 k-points): 26 s on 4 vCPUs (Intel Xeon).", "r²SCAN+rVV10 single point, 24 runs: from 7 s (12 atoms, 144 k-points) to 39 s (24 atoms, 72 k-points) on 16 vCPUs, summing to 7.2 min.", "r²SCAN DFPT permittivity and Born charges with their ground state (12 atoms, 75 k-points, further k-points of its own for the field's response): 9 s on 16 vCPUs (AMD EPYC).", "phonopy, phonon spectrum and thermal properties from given force constants (12 atoms): 3 s on 4 vCPUs (AMD EPYC).", "phonopy, phonon density of states from given force constants (12 atoms): 2 s on 4 vCPUs (AMD EPYC).", "phonopy, phonon dispersion from given force constants (12 atoms): 2 s on 4 vCPUs (AMD EPYC).", "Together these used 2.0 vCPU-hours."]}}